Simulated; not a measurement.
{"material": "3 layers of MoSe₂, stacked as AbA CaC AcA", "series": ["3 layers of MoSe₂: the stacking changes"], "method": "Plane-wave PAW DFT in VASP, with static nuclei and a dipole correction, for a free-standing stack. It's relaxed in r²SCAN+rVV10 at 380 eV and 12×12 k-points, and again in each of rev-vdW-DF2, optB86b-vdW and LDA, on that method's own lattice. The lattice is the lone layer's. HSE06-D3(BJ) gives single points on the r²SCAN+rVV10 structures, at 350 eV and 9×9 k-points. Levels are generalised Kohn–Sham ones, on the mesh and the lines of symmetry, or for HSE06 on its mesh and at the main method's edges and valleys. Spin–orbit coupling is left out unless it's named, and starts with spin were tried in r²SCAN+rVV10. Each layer's type of structure is assumed, and it may never have been made in that form. The stacking is chosen, and keeps its threefold symmetry. It needn't be the lowest. The FFT grids are set by hand, so that compared runs share them, and VASP warns wherever one is under its accurate size.", "definitions": "A stacking's letters are its planes' sites from the bottom, with capitals for the anions and a space between layers. Two layers are parallel if the sites run the same way from the first plane of each to its second. The binding energy is against the layers alone on the same lattice, per area of one interface, and a spacing is between the facing planes of atoms. The potential's step is the electrostatic potential in the vacuum above less that below, and so is positive where the dipole points up. An electron's vacuum level is that much higher below than above. The polarisation is the dipole per area, which is ε₀ times the step. The moved electrons are those that cross the middle of a gap as the layers are put together.", "known_errors": ["Against measurements, r²SCAN+rVV10's mean absolute error, as a share of their mean, is 16% for the steps of BN's and four dichalcogenides' parallel stacks of 2 to 6 layers (chiefly Wang et al., arXiv:2108.07659, and Cao et al., arXiv:2407.20303; 14 values, mostly too low; 18% in changes between like cases, with 13 of 16 the right way; mark met); 0.3% for hexagonal layers' lattice constants, against their bulk crystals' (11 values, mostly too high; 2.2% in changes between like cases, with 53 of 53 the right way; mark met); 1.6% for the distances between layers' middles, against their bulk crystals' (13 values, mostly too high; 3.4% in changes between like cases, with 67 of 67 the right way; mark met). The marks are our own, and were set beforehand.", "r²SCAN+rVV10's steps are 10% off measured ones in bilayers and 20% in thicker stacks, for BN and dichalcogenides. It puts MoS₂'s above those of WS₂, MoSe₂ and WSe₂, where the one study of all four puts it lowest.", "The LDA has no long-range dispersion. Its binding energies in an early sample of bilayers differ from r²SCAN+rVV10's by 34% (144 cases, mostly below, and 50% at worst).", "Band edges and gaps weren't checked against measurements. These methods' gaps, HSE06's included, are usually under a free layer's quasiparticle gap."], "layers": [{"layer": "MoSe₂", "structure": "trigonal prismatic (H)", "r²SCAN+rVV10": {"own_lattice_constant_A": 3.302, "strain_percent": 0.0, "size_of_its_own_step_V": 0.0}}], "each_layer_against_the_one_below": ["parallel", "antiparallel"], "lattice_constant_A": {"r²SCAN+rVV10": 3.302, "rev-vdW-DF2": 3.294, "optB86b-vdW": 3.291, "LDA": 3.244}, "binding_energy_meV_per_A2": {"r²SCAN+rVV10": 21.76, "LDA": 13.3}, "spacings_from_the_bottom_A": {"r²SCAN+rVV10": [3.248, 3.249], "rev-vdW-DF2": [3.158, 3.166], "optB86b-vdW": [3.17, 3.175], "LDA": [3.046, 3.049]}, "potential's_step_mV": {"r²SCAN+rVV10": 49.4, "rev-vdW-DF2": 54.3, "optB86b-vdW": 52.1, "LDA": 68.7, "HSE06-D3(BJ)": 47.4}, "methods_agree_on_its_sign": "yes", "polarisation_pC_per_m": {"r²SCAN+rVV10": 0.437, "rev-vdW-DF2": 0.481, "optB86b-vdW": 0.461, "LDA": 0.608, "HSE06-D3(BJ)": 0.42}, "rise_of_the_mean_potential_at_the_atoms_from_each_layer_to_the_next_mV": {"r²SCAN+rVV10": [54.6, -6.7], "rev-vdW-DF2": [61.4, -9.1], "rev-vdW-DF2 with spin–orbit coupling": [61.2, -8.9], "optB86b-vdW": [58.3, -8.1], "LDA": [78.6, -12.7], "HSE06": [53.3, -7.1]}, "electrons_moved_up_across_each_gap_1e12_per_cm2": {"r²SCAN+rVV10": [-1.59, 0.1]}, "gap_eV": {"r²SCAN+rVV10": 1.19, "rev-vdW-DF2": 1.004, "rev-vdW-DF2 with spin–orbit coupling": 0.987, "optB86b-vdW": 1.029, "LDA": 0.917, "HSE06": 1.612}, "valence_and_conduction_edges_against_the_vacuum_above_eV": {"r²SCAN+rVV10": [-5.27, -4.079], "rev-vdW-DF2": [-5.262, -4.258], "rev-vdW-DF2 with spin–orbit coupling": [-5.246, -4.259], "optB86b-vdW": [-5.227, -4.198], "LDA": [-5.213, -4.295], "HSE06": [-5.473, -3.861]}, "their_places": {"r²SCAN+rVV10": ["Γ, with 26%, 57% and 17% on the layers from the bottom", "0.56 of the way from Γ to K, with 17%, 52% and 31% on the layers from the bottom"], "rev-vdW-DF2 with spin–orbit coupling": ["Γ, with 27%, 58% and 16% on the layers from the bottom", "0.56 of the way from Γ to K, with 18%, 53% and 29% on the layers from the bottom"], "HSE06": ["Γ, with 25%, 58% and 17% on the layers from the bottom", "0.56 of the way from Γ to K, with 17%, 52% and 31% on the layers from the bottom"]}, "r²SCAN+rVV10_structure": {"cell_A": [[2.8598, -1.6511, 0.0], [2.8598, 1.6511, 0.0], [0.0, 0.0, 31.0]], "fractional_positions": {"Se": "0.0000 0.0000 0.2344; 0.0000 0.0000 0.3416; 0.6667 0.6667 0.4464; 0.6667 0.6667 0.5536; 0.0000 0.0000 0.6584; 0.0000 0.0000 0.7656", "Mo": "0.3333 0.3333 0.2880; 0.0000 0.0000 0.5000; 0.6667 0.6667 0.7120"}}, "run_times": ["r²SCAN+rVV10 relaxation in VASP, 3 runs (3 atoms): 43 to 107 s each on 8 vCPUs (AMD EPYC).", "r²SCAN+rVV10 relaxation in VASP (9 atoms): 402 s on 16 vCPUs (AMD EPYC).", "r²SCAN+rVV10 single point and bands in VASP (9 atoms): 198 s on 16 vCPUs (Intel Xeon).", "rev-vdW-DF2 relaxation in VASP, 3 runs (3 to 9 atoms): 34 to 248 s each on 8 vCPUs (AMD EPYC).", "rev-vdW-DF2 single point and bands in VASP (9 atoms): 134 s on 16 vCPUs (AMD EPYC).", "rev-vdW-DF2 single point and bands with spin–orbit coupling in VASP (9 atoms): 345 s on 32 vCPUs (AMD EPYC).", "optB86b-vdW relaxation in VASP, 3 runs (3 to 9 atoms): 41 to 199 s each on 8 vCPUs (AMD EPYC, Intel Xeon).", "optB86b-vdW single point and bands in VASP (9 atoms): 237 s on 16 vCPUs (AMD EPYC).", "LDA relaxation in VASP, 3 runs (3 to 9 atoms): 23 to 133 s each on 8 vCPUs (AMD EPYC, Intel Xeon).", "LDA single point and bands in VASP (9 atoms): 333 s on 16 vCPUs (AMD EPYC).", "r²SCAN+rVV10 single points with spin in VASP (9 atoms): 658 s on 16 vCPUs (AMD EPYC).", "r²SCAN+rVV10 single points of the layers, together and alone, in VASP (9 atoms): 296 s on 16 vCPUs (AMD EPYC).", "HSE06-D3(BJ) single point in VASP (9 atoms): 2,042 s on 32 vCPUs (AMD EPYC)."]}